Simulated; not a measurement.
{"formula": "SrTaO2N", "space_group": "Cc", "property": "orbital make-up of the electronic states", "method": {"name": "r²SCAN, with Löwdin's projections of the states", "program": "our DFT code", "known_error": "In our tests on 61 crystals, our DFT code and VASP agreed within 0.05 eV on a centre and 1 point on a share nine times in ten, but another choice of orbitals often changes a share by 10 to 60% of itself, and typically moves a centre by 0.1 eV, or by 0.3 for an early metal's d and 0.7 for a metal's p."}, "notes": ["Our DFT code projects the states on free atoms' orbitals, made orthogonal by Löwdin's method, and our own script averages over energy, so counts and shares are approximate.", "A shell's centre is the mean energy of the middle 80% of its filled states, over all its element's atoms, and its marks are the means around their 10% and 90% points. Its count includes its share of the bonds, so a formally empty shell has one too.", "What a shell has below the lowest energy that is counted, as in the 2s bands of N, O and F, is left out, so its count can be short.", "Energies are from the valence-band top, and states are counted down to −12 eV. A shell may have gaps between its marks, so its centre is a mean and needn't be a level. Weight in a distant band can pull a mark far out, and the centre too.", "The shares of the highest filled and the lowest empty state are means over any states that are degenerate with them. Those within 0.3 eV can differ, since a flatter band nearby can outweigh that state.", "The rest of the states lies in shells that aren't named, such as most elements' outer s, or in no orbital, as between the atoms. Most metals' empty p shells aren't projected on, so their neighbours' counts and shares take in part of that weight.", "The empty d shell of Sr is projected on for the shares, and not for the counts.", "The d shell of Sr is wide enough to take in part of the neighbours' states, so its weight in the filled states can be too high.", "These states are calculated without spin–orbit coupling, which would split Ta 5d.", "The remaining notes are on the crystal's structure and ground state.", "The gap in r²SCAN is typically 20 to 30% too narrow, by our tests."], "values": {"filled_shells": {"Ta 5d": {"electrons_per_atom": 2.5, "centre_eV": -4.27, "lower_mark_eV": -5.9, "upper_mark_eV": -1.9}, "O 2p": {"electrons_per_atom": 5.1, "centre_eV": -3.69, "lower_mark_eV": -5.7, "upper_mark_eV": -1.7}, "N 2p": {"electrons_per_atom": 4.3, "centre_eV": -2.35, "lower_mark_eV": -4.7, "upper_mark_eV": -0.8}}, "shares_within_0.3_eV_of_the_valence_band_top_percent": {"N 2p": 72, "O 2p": 15, "Ta 5d": 6, "Sr 4d": 5, "the rest": 2}, "shares_within_0.3_eV_of_the_conduction_band_bottom_percent": {"Ta 5d": 87, "O 2p": 5, "Sr 4d": 5, "N 2p": 2, "the rest": 1}, "shares_of_the_highest_filled_state_percent": {"N 2p": 72, "O 2p": 16, "Ta 5d": 6, "Sr 4d": 5, "the rest": 1}, "shares_of_the_lowest_empty_state_percent": {"Ta 5d": 85, "Sr 4d": 6, "O 2p": 6, "N 2p": 2, "the rest": 1}}, "structure": {"cell": {"a": 8.088, "b": 8.171, "c": 7.943, "beta": 90.11}, "sites": [["Sr", "4a", 0, 0.0032, 0], ["Sr", "4a", 0.0132, 0.4965, 0.4959], ["Ta", "4a", 0.247, 0.2464, 0.7477], ["Ta", "4a", 0.2635, 0.2361, 0.2453], ["O", "4a", 0.0186, 0.2619, 0.2043], ["O", "4a", 0.2301, 0.2594, 0.4925], ["O", "4a", 0.2748, 0.4955, 0.7422], ["O", "4a", 0.3022, 0.2564, 0.9928], ["N", "4a", 0.0144, 0.2518, 0.7762], ["N", "4a", 0.2607, 0.0016, 0.2427]], "relaxed_in": "r²SCAN", "starting_structure": "a calculated one from the Open Quantum Materials Database"}, "ground_state": {"method": "r²SCAN", "program": "our DFT code", "energy_above_hull_meV_per_atom": 0, "magnetic_order": "none"}, "notes_on_the_results": {"notes": ["The remaining notes are on the crystal's structure and ground state.", "The crystal's relaxation began in space group P1 with 20 atoms in the primitive cell, and ended within 0.03 Å of the higher symmetry of space group Cc."]}, "run_times": {"this_property": ["Our DFT code, r²SCAN single point with density of states, 2 runs (20 atoms, 100 k-points, 700-point k-mesh for the density of states): 74 to 96 s each on 16 vCPUs (AMD EPYC).", "Of these, the runs added for the analysis of the shells (methods run: r²SCAN) used 26 vCPU-minutes.", "Of these, the runs added for the analysis of the band edges (methods run: r²SCAN) used 20 vCPU-minutes.", "A calculation may also rest on runs that weren't added for it."]}}